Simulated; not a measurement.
{"formula": "AgAuO2", "space_group": "I4_122", "property": "optical response and colour of a metal", "method": {"name": "r²SCAN", "program": "dft", "known_error": "In our tests on 21 metals, its reflectance near 633 nm missed the measured one by 4 percentage points in the median, but by 19 to 28 in copper, TiN and AuAl₂, and in an earlier test by 38 in VN."}, "notes": ["The spectrum is that of independent particles, without local fields or spin–orbit coupling. The free electrons' damping isn't calculated, but taken as 0.1 eV. The transitions between bands are smeared by 0.1 eV, and their lifetimes, which would smooth peaks and dips, are left out.", "A reflectance is a flat surface's at normal incidence, and the colour is that of its mirror reflection in daylight. They and ε are means over polarisations. The film is free-standing and has that mean ε, and the sunlight is AM1.5G. The sphere is far smaller than the wavelength, and a value for a range is a mean over photon energy. The dip is the lowest clear local minimum from 390 to 750 nm, and its place is only rough.", "r²SCAN puts the filled d bands of Ag and Au too high, so any transitions from them begin too low, in a true metal by some tenths of an eV.", "The remaining notes are on the crystal's structure and ground state.", "r²SCAN puts Cu's and Ag's filled d levels too high, so such a compound's gap is typically 0.8 to 1.5 eV too narrow, and can close."], "caution": "Some of these results are doubtful; see the notes after them.", "values": {"unscreened_plasma_energy_of_free_electrons_eV": null, "polarisation_of_plasmon_and_onset": "none, as they are those of the mean ε", "lowest_plasmon_eV": null, "interband_onset_eV": null, "reflectance_percent": {"450 nm": 21, "550 nm": 17, "633 nm": 29, "650 nm": 31}, "permittivity_at_633_nm": {"ε1": 0.73, "ε2": 5.9}, "dip_in_reflectance": {"wavelength_nm": 570, "reflectance_percent": 17}, "interband_ε2": {"0.5 eV": 22, "0.75 eV": 20, "1 eV": 19, "1.25 eV": 7.3, "1.5 eV": 6.7, "2 eV": 4.9, "3 eV": 4.2, "5 eV": 4.9}, "colour_CIELAB": {"L*": 50, "a*": 12, "b*": -3, "C*": 12}, "sunlight_absorbed_by_an_opaque_piece_percent": 67, "daylight_through_a_10_nm_film_percent": 68, "width_of_hyperbolic_range_eV": 0.0, "absorption_of_a_small_sphere_in_water_um2_per_um3": {"400 to 700 nm": 13, "700 to 1350 nm": 12}, "mean_interband_ε2_from_800_to_2500_nm": 15}, "structure": {"cell": {"a": 4.728, "c": 10.668}, "sites": [["Ag", "4a", 0, 0, 0], ["Au", "4b", 0, 0, 0.5], ["O", "8f", 0.2848, 0.25, 0.125]], "relaxed_in": "r²SCAN", "starting_structure": "a calculated one from the Materials Project"}, "ground_state": {"method": "r²SCAN", "program": "dft", "energy_above_hull_meV_per_atom": 71, "magnetic_order": "none"}, "notes_on_the_results": {"notes": ["In this method it is a semimetal, whose few free carriers depend on how the Fermi level is smeared. Their plasma energy comes out about 0.8 eV (0.8 across c and 0.7 along c), which is too rough to count as a value, and the plasmon gets none either.", "Up to 8 eV, the mean ε₂ of the transitions between bands has local peaks of 23 at 0.6 eV, 8.0 at 1.7 eV and 7.5 at 4.4 eV. It is already over 1 at 0.3 eV, the lowest energy that is looked at, so no onset is given.", "At 633 nm, by axis, ε is 1.1 + 4.0i across c and −0.07 + 9.6i along c. Depending on the polarisation, it reflects 23% across c and 42% along c, a contrast of 19 points.", "Between 0.5 and 5 eV, a small sphere of it in water absorbs with its most prominent peak at 1.35 eV, where its cross-section for each volume is 25 μm² per μm³ and ε is −2.5 + 3.9i for the polarisation that absorbs most. By 5 eV that cross-section has risen further, to 45. The sphere's plasmon needs ε₁ near −3.5 and a small ε₂.", "From 0.97 eV to 1.42 eV, ε₁ is negative for one polarisation and positive for another, and that is the widest of several such stretches. But to count as hyperbolic it has to be larger in size than ε₂ in both, and no such range is 0.05 eV wide. Within that stretch it comes nearest at 1.28 eV, where ε is −4.8 + 5.7i across c and 10 + 7.7i along c.", "The remaining notes are on the crystal's structure and ground state.", "The crystal lies 71 meV per atom above another structure of this formula, one from the Materials Project in space group P2_1/c."]}, "run_times": {"this_property": ["r²SCAN single point with independent-particle optics (8 atoms, 512 k-points, 88 bands, k·p interpolation between the k-points): 1.7 min on 4 vCPUs (Intel Xeon)."]}}